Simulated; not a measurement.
{"series": "H beside Al on the Si site of 4H-SiC in a stack of nitrided SiO₂ on the polar faces of 4H-SiC, by its depth at interface 1, the Si face, (0001), of 4H-SiC under nitrided SiO₂", "what_changes": "its depth, and with it the local bonds and strain, which differ from site to site", "about": "These values are gathered from the members' own records, and the series may have further members that aren't given here. A pair of members is compared in the methods that have both. The methods disagree on it if two put it in opposite orders, each by more than any stated margin, and it's otherwise too close to tell if one is within that margin. Signs are counted likewise. A percentage is null where the mean size is within the margin. Agreement between methods doesn't show that they're right.", "quantities": [{"quantity": "the binding energy against the free atoms or radicals, in eV, with the Fermi level at mid-gap in 4H-SiC", "methods_and_checks": ["Plane-wave PAW DFT, with waves that fade out about a cutoff of 510 eV and end at 561, the one k-point (¼, ¼, ¼) and 0.01 eV of Gaussian smearing. The meta-GGA r²SCAN and the screened hybrid HSE06 each relaxed all the atoms, at a fixed lattice. The learned potential PET-MAD proposed the forms. Each defect is in its lowest held charge, and a group such as OH is whole unless a note says otherwise. A layer's band edges are calculated apart, in the same functional on a k-mesh, and lined up by the potential at its inner atoms. They are the bulk material's, and lack a thin layer's confinement, though a monolayer's are those of the lone sheet. A crystal's have r²SCAN's shift from spin–orbit coupling, which nothing else has, and a glass's lie in the tails of its bands. Against 10 measured activation energies of H₂'s reaction with dangling bonds and of the H's loss, with zero-point terms, HSE06 was 0.35 eV off on average (16% of their size). That missed our marks, but beat predicting no change between like cases. The others' mean misses were: HISS 0.36 eV (17%), r²SCAN 0.39 eV (18%). At the Si and Ge of a channel, its barriers counted from H₂ in the gas were on average 0.33 eV too low (21%), and its energies to free an H atom 0.48 eV too high (18%). Some of the measured barriers count from H₂ dissolved in the oxide, which could move that first error by 0.1 eV (6%) either way. Those are all in Si, SiGe, SiC or SiO₂, and no other material's, passivant's or step's energy was checked. r²SCAN's anharmonic X–H stretches were on average 2.6% from 12 measured ones, some of them on free surfaces. That failed our check, as it did no better between like cases than predicting no change. Against 10 measured levels of dangling bonds at Si and SiC under SiO₂, HSE06 was 0.58 eV off on average (28% of the gap). That failed our check, as it did no better between like cases than predicting no change. On Si its +1/0 levels were on average 0.31 eV too low (28%), and its 0/−1 levels 0.13 eV too high (12%). On SiC those of a C adatom over a second-layer C, which may not be the measured centre, were 2.01 eV too high (62%). On the hollow site, which was tried afterwards, its +1/0 level was 0.43 eV too low (13%), and its 0/−1 level 0.92 eV too high (28%). Against 46 measured levels of main-group defects in bulk crystals, placed in the middle of such stacks' channels, HSE06 gave a value for 43, and was 0.13 eV off on average (7% of the gap). That missed our marks, but beat predicting no change between like cases. Against 24 measured levels of transition metals placed likewise, HSE06 was 0.18 eV off on average (13% of the gap). That passed our check. Against 9 measured levels in insulators, which are less surely assigned, HSE06 gave a value for 7, and was 0.54 eV off on average (8% of the insulator's calculated gap), mostly too low. That missed our marks, but beat predicting no change between like cases. Against 36 measured valence offsets at insulators, HSE06 was 0.73 eV off on average (36% of their size), mostly too low. That missed our marks, but beat predicting no change between like cases. HSE06's isotropic hyperfine couplings were a median of 22% from 9 measured ones. That missed our marks, but beat predicting no change between like cases."], "members": [{"member": "at a depth of 0.5 Å (Si172, which was bonded to three C and one N)", "note": "At mid-gap HSE06 has the charge −1 when bare, and 0 with the passivant.", "HSE06": 3.09, "HISS": 3.22, "r²SCAN": 2.93}, {"member": "at a depth of 3.1 Å (Si136, which was bonded to four C)", "note": "At mid-gap HSE06 has the charge −1 when bare, and 0 with the passivant. Bare: In HSE06's charge 0 the unpaired carrier is diffuse, with 43% of its spin near the defect and at most 16% on any atom, and the level 0/−1 lies near or past a band edge. So that may be a shallow state which this small cell confines, and whose depth it can't give.", "HSE06": 1.85, "HISS": 1.99, "r²SCAN": 1.72}, {"member": "at a depth of 5.8 Å (Si107, which was bonded to four C)", "note": "At mid-gap HSE06 has the charge −1 when bare, and 0 with the passivant.", "HSE06": 1.25, "HISS": 1.31, "r²SCAN": 1.13}], "agreement": {"margin": 0.05, "all methods": {"on_each_member's_sign": {"agree": 3, "disagree": 0}, "on_each_pair's_order": {"agree": 3, "disagree": 0}}, "HISS against HSE06": {"on_each_member's_sign": {"agree": 3, "disagree": 0}, "on_each_pair's_order": {"agree": 3, "disagree": 0}, "mean_difference": 0.11, "mean_absolute_difference_as_percent_of_the_mean_size": 5.3, "mean_absolute_difference_in_changes_between_members_as_percent_of_their_mean_size": 4.3}, "r²SCAN against HSE06": {"on_each_member's_sign": {"agree": 3, "disagree": 0}, "on_each_pair's_order": {"agree": 3, "disagree": 0}, "mean_difference": -0.137, "mean_absolute_difference_as_percent_of_the_mean_size": 6.6, "mean_absolute_difference_in_changes_between_members_as_percent_of_their_mean_size": 2.2}}}, {"quantity": "the energy that passivation takes up, in eV, with atoms exchanged with their elements and the Fermi level at mid-gap in 4H-SiC", "methods_and_checks": ["Plane-wave PAW DFT, with waves that fade out about a cutoff of 510 eV and end at 561, the one k-point (¼, ¼, ¼) and 0.01 eV of Gaussian smearing. The meta-GGA r²SCAN and the screened hybrid HSE06 each relaxed all the atoms, at a fixed lattice. The learned potential PET-MAD proposed the forms. Each defect is in its lowest held charge, and a group such as OH is whole unless a note says otherwise. A layer's band edges are calculated apart, in the same functional on a k-mesh, and lined up by the potential at its inner atoms. They are the bulk material's, and lack a thin layer's confinement, though a monolayer's are those of the lone sheet. A crystal's have r²SCAN's shift from spin–orbit coupling, which nothing else has, and a glass's lie in the tails of its bands. Against 10 measured activation energies of H₂'s reaction with dangling bonds and of the H's loss, with zero-point terms, HSE06 was 0.35 eV off on average (16% of their size). That missed our marks, but beat predicting no change between like cases. The others' mean misses were: HISS 0.36 eV (17%), r²SCAN 0.39 eV (18%). At the Si and Ge of a channel, its barriers counted from H₂ in the gas were on average 0.33 eV too low (21%), and its energies to free an H atom 0.48 eV too high (18%). Some of the measured barriers count from H₂ dissolved in the oxide, which could move that first error by 0.1 eV (6%) either way. Those are all in Si, SiGe, SiC or SiO₂, and no other material's, passivant's or step's energy was checked. r²SCAN's anharmonic X–H stretches were on average 2.6% from 12 measured ones, some of them on free surfaces. That failed our check, as it did no better between like cases than predicting no change. Against 10 measured levels of dangling bonds at Si and SiC under SiO₂, HSE06 was 0.58 eV off on average (28% of the gap). That failed our check, as it did no better between like cases than predicting no change. On Si its +1/0 levels were on average 0.31 eV too low (28%), and its 0/−1 levels 0.13 eV too high (12%). On SiC those of a C adatom over a second-layer C, which may not be the measured centre, were 2.01 eV too high (62%). On the hollow site, which was tried afterwards, its +1/0 level was 0.43 eV too low (13%), and its 0/−1 level 0.92 eV too high (28%). Against 46 measured levels of main-group defects in bulk crystals, placed in the middle of such stacks' channels, HSE06 gave a value for 43, and was 0.13 eV off on average (7% of the gap). That missed our marks, but beat predicting no change between like cases. Against 24 measured levels of transition metals placed likewise, HSE06 was 0.18 eV off on average (13% of the gap). That passed our check. Against 9 measured levels in insulators, which are less surely assigned, HSE06 gave a value for 7, and was 0.54 eV off on average (8% of the insulator's calculated gap), mostly too low. That missed our marks, but beat predicting no change between like cases. Against 36 measured valence offsets at insulators, HSE06 was 0.73 eV off on average (36% of their size), mostly too low. That missed our marks, but beat predicting no change between like cases. HSE06's isotropic hyperfine couplings were a median of 22% from 9 measured ones. That missed our marks, but beat predicting no change between like cases."], "members": [{"member": "at a depth of 0.5 Å (Si172, which was bonded to three C and one N)", "note": "At mid-gap HSE06 has the charge −1 when bare, and 0 with the passivant.", "HSE06": -0.83, "HISS": -0.96, "r²SCAN": -0.6}, {"member": "at a depth of 3.1 Å (Si136, which was bonded to four C)", "note": "At mid-gap HSE06 has the charge −1 when bare, and 0 with the passivant. Bare: In HSE06's charge 0 the unpaired carrier is diffuse, with 43% of its spin near the defect and at most 16% on any atom, and the level 0/−1 lies near or past a band edge. So that may be a shallow state which this small cell confines, and whose depth it can't give.", "HSE06": 0.42, "HISS": 0.28, "r²SCAN": 0.62}, {"member": "at a depth of 5.8 Å (Si107, which was bonded to four C)", "note": "At mid-gap HSE06 has the charge −1 when bare, and 0 with the passivant.", "HSE06": 1.02, "HISS": 0.95, "r²SCAN": 1.2}], "agreement": {"margin": 0.05, "all methods": {"on_each_member's_sign": {"agree": 3, "disagree": 0}, "on_each_pair's_order": {"agree": 3, "disagree": 0}}, "HISS against HSE06": {"on_each_member's_sign": {"agree": 3, "disagree": 0}, "on_each_pair's_order": {"agree": 3, "disagree": 0}, "mean_difference": -0.113, "mean_absolute_difference_as_percent_of_the_mean_size": 15.0, "mean_absolute_difference_in_changes_between_members_as_percent_of_their_mean_size": 3.8}, "r²SCAN against HSE06": {"on_each_member's_sign": {"agree": 3, "disagree": 0}, "on_each_pair's_order": {"agree": 3, "disagree": 0}, "mean_difference": 0.203, "mean_absolute_difference_as_percent_of_the_mean_size": 26.9, "mean_absolute_difference_in_changes_between_members_as_percent_of_their_mean_size": 2.7}}}, {"quantity": "the level 0/−1 with the passivant, in eV over the valence edge of 4H-SiC", "methods_and_checks": ["Plane-wave PAW DFT, with waves that fade out about a cutoff of 510 eV and end at 561, the one k-point (¼, ¼, ¼) and 0.01 eV of Gaussian smearing. The meta-GGA r²SCAN and the screened hybrid HSE06 each relaxed all the atoms, at a fixed lattice. The learned potential PET-MAD proposed the forms. Each defect is in its lowest held charge, and a group such as OH is whole unless a note says otherwise. A layer's band edges are calculated apart, in the same functional on a k-mesh, and lined up by the potential at its inner atoms. They are the bulk material's, and lack a thin layer's confinement, though a monolayer's are those of the lone sheet. A crystal's have r²SCAN's shift from spin–orbit coupling, which nothing else has, and a glass's lie in the tails of its bands. Against 10 measured activation energies of H₂'s reaction with dangling bonds and of the H's loss, with zero-point terms, HSE06 was 0.35 eV off on average (16% of their size). That missed our marks, but beat predicting no change between like cases. The others' mean misses were: HISS 0.36 eV (17%), r²SCAN 0.39 eV (18%). At the Si and Ge of a channel, its barriers counted from H₂ in the gas were on average 0.33 eV too low (21%), and its energies to free an H atom 0.48 eV too high (18%). Some of the measured barriers count from H₂ dissolved in the oxide, which could move that first error by 0.1 eV (6%) either way. Those are all in Si, SiGe, SiC or SiO₂, and no other material's, passivant's or step's energy was checked. r²SCAN's anharmonic X–H stretches were on average 2.6% from 12 measured ones, some of them on free surfaces. That failed our check, as it did no better between like cases than predicting no change. Against 10 measured levels of dangling bonds at Si and SiC under SiO₂, HSE06 was 0.58 eV off on average (28% of the gap). That failed our check, as it did no better between like cases than predicting no change. On Si its +1/0 levels were on average 0.31 eV too low (28%), and its 0/−1 levels 0.13 eV too high (12%). On SiC those of a C adatom over a second-layer C, which may not be the measured centre, were 2.01 eV too high (62%). On the hollow site, which was tried afterwards, its +1/0 level was 0.43 eV too low (13%), and its 0/−1 level 0.92 eV too high (28%). Against 46 measured levels of main-group defects in bulk crystals, placed in the middle of such stacks' channels, HSE06 gave a value for 43, and was 0.13 eV off on average (7% of the gap). That missed our marks, but beat predicting no change between like cases. Against 24 measured levels of transition metals placed likewise, HSE06 was 0.18 eV off on average (13% of the gap). That passed our check. Against 9 measured levels in insulators, which are less surely assigned, HSE06 gave a value for 7, and was 0.54 eV off on average (8% of the insulator's calculated gap), mostly too low. That missed our marks, but beat predicting no change between like cases. Against 36 measured valence offsets at insulators, HSE06 was 0.73 eV off on average (36% of their size), mostly too low. That missed our marks, but beat predicting no change between like cases. HSE06's isotropic hyperfine couplings were a median of 22% from 9 measured ones. That missed our marks, but beat predicting no change between like cases."], "members": [{"member": "at a depth of 0.5 Å (Si172, which was bonded to three C and one N)", "note": "In HSE06 these two charges are never the lowest together.", "HSE06": 2.85, "HISS": 3.08, "TASK": 2.28, "r²SCAN": 2.19}, {"member": "at a depth of 5.8 Å (Si107, which was bonded to four C)", "note": "In HSE06 these two charges are never the lowest together.", "HSE06": 3.49, "HISS": 3.99, "TASK": 3.26, "r²SCAN": 3.0}], "agreement": {"margin": 0.05, "HISS against HSE06": {"on_each_member's_sign": {"agree": 2, "disagree": 0}, "on_each_pair's_order": {"agree": 1, "disagree": 0}, "mean_difference": 0.365, "mean_absolute_difference_as_percent_of_the_mean_size": 11.5, "mean_absolute_difference_in_changes_between_members_as_percent_of_their_mean_size": 42.2}, "TASK against HSE06": {"on_each_member's_sign": {"agree": 2, "disagree": 0}, "on_each_pair's_order": {"agree": 1, "disagree": 0}, "mean_difference": -0.4, "mean_absolute_difference_as_percent_of_the_mean_size": 12.6, "mean_absolute_difference_in_changes_between_members_as_percent_of_their_mean_size": 53.1}, "r²SCAN against HSE06": {"on_each_member's_sign": {"agree": 2, "disagree": 0}, "on_each_pair's_order": {"agree": 1, "disagree": 0}, "mean_difference": -0.575, "mean_absolute_difference_as_percent_of_the_mean_size": 18.1, "mean_absolute_difference_in_changes_between_members_as_percent_of_their_mean_size": 26.6}}}, {"quantity": "the level 0/−2 with the passivant, in eV over the valence edge of 4H-SiC", "methods_and_checks": ["Plane-wave PAW DFT, with waves that fade out about a cutoff of 510 eV and end at 561, the one k-point (¼, ¼, ¼) and 0.01 eV of Gaussian smearing. The meta-GGA r²SCAN and the screened hybrid HSE06 each relaxed all the atoms, at a fixed lattice. The learned potential PET-MAD proposed the forms. Each defect is in its lowest held charge, and a group such as OH is whole unless a note says otherwise. A layer's band edges are calculated apart, in the same functional on a k-mesh, and lined up by the potential at its inner atoms. They are the bulk material's, and lack a thin layer's confinement, though a monolayer's are those of the lone sheet. A crystal's have r²SCAN's shift from spin–orbit coupling, which nothing else has, and a glass's lie in the tails of its bands. Against 10 measured activation energies of H₂'s reaction with dangling bonds and of the H's loss, with zero-point terms, HSE06 was 0.35 eV off on average (16% of their size). That missed our marks, but beat predicting no change between like cases. The others' mean misses were: HISS 0.36 eV (17%), r²SCAN 0.39 eV (18%). At the Si and Ge of a channel, its barriers counted from H₂ in the gas were on average 0.33 eV too low (21%), and its energies to free an H atom 0.48 eV too high (18%). Some of the measured barriers count from H₂ dissolved in the oxide, which could move that first error by 0.1 eV (6%) either way. Those are all in Si, SiGe, SiC or SiO₂, and no other material's, passivant's or step's energy was checked. r²SCAN's anharmonic X–H stretches were on average 2.6% from 12 measured ones, some of them on free surfaces. That failed our check, as it did no better between like cases than predicting no change. Against 10 measured levels of dangling bonds at Si and SiC under SiO₂, HSE06 was 0.58 eV off on average (28% of the gap). That failed our check, as it did no better between like cases than predicting no change. On Si its +1/0 levels were on average 0.31 eV too low (28%), and its 0/−1 levels 0.13 eV too high (12%). On SiC those of a C adatom over a second-layer C, which may not be the measured centre, were 2.01 eV too high (62%). On the hollow site, which was tried afterwards, its +1/0 level was 0.43 eV too low (13%), and its 0/−1 level 0.92 eV too high (28%). Against 46 measured levels of main-group defects in bulk crystals, placed in the middle of such stacks' channels, HSE06 gave a value for 43, and was 0.13 eV off on average (7% of the gap). That missed our marks, but beat predicting no change between like cases. Against 24 measured levels of transition metals placed likewise, HSE06 was 0.18 eV off on average (13% of the gap). That passed our check. Against 9 measured levels in insulators, which are less surely assigned, HSE06 gave a value for 7, and was 0.54 eV off on average (8% of the insulator's calculated gap), mostly too low. That missed our marks, but beat predicting no change between like cases. Against 36 measured valence offsets at insulators, HSE06 was 0.73 eV off on average (36% of their size), mostly too low. That missed our marks, but beat predicting no change between like cases. HSE06's isotropic hyperfine couplings were a median of 22% from 9 measured ones. That missed our marks, but beat predicting no change between like cases."], "members": [{"member": "at a depth of 0.5 Å (Si172, which was bonded to three C and one N)", "HSE06": 2.29, "HISS": 2.69, "TASK": 1.8, "r²SCAN": 1.77}, {"member": "at a depth of 5.8 Å (Si107, which was bonded to four C)", "HSE06": 2.66, "HISS": 3.08, "TASK": 2.33, "r²SCAN": 2.23}], "agreement": {"margin": 0.05, "HISS against HSE06": {"on_each_member's_sign": {"agree": 2, "disagree": 0}, "on_each_pair's_order": {"agree": 1, "disagree": 0}, "mean_difference": 0.41, "mean_absolute_difference_as_percent_of_the_mean_size": 16.6, "mean_absolute_difference_in_changes_between_members_as_percent_of_their_mean_size": 5.4}, "TASK against HSE06": {"on_each_member's_sign": {"agree": 2, "disagree": 0}, "on_each_pair's_order": {"agree": 1, "disagree": 0}, "mean_difference": -0.41, "mean_absolute_difference_as_percent_of_the_mean_size": 16.6, "mean_absolute_difference_in_changes_between_members_as_percent_of_their_mean_size": 43.2}, "r²SCAN against HSE06": {"on_each_member's_sign": {"agree": 2, "disagree": 0}, "on_each_pair's_order": {"agree": 1, "disagree": 0}, "mean_difference": -0.475, "mean_absolute_difference_as_percent_of_the_mean_size": 19.2, "mean_absolute_difference_in_changes_between_members_as_percent_of_their_mean_size": 24.3}}}, {"quantity": "the level −1/−2 with the passivant, in eV over the valence edge of 4H-SiC", "methods_and_checks": ["Plane-wave PAW DFT, with waves that fade out about a cutoff of 510 eV and end at 561, the one k-point (¼, ¼, ¼) and 0.01 eV of Gaussian smearing. The meta-GGA r²SCAN and the screened hybrid HSE06 each relaxed all the atoms, at a fixed lattice. The learned potential PET-MAD proposed the forms. Each defect is in its lowest held charge, and a group such as OH is whole unless a note says otherwise. A layer's band edges are calculated apart, in the same functional on a k-mesh, and lined up by the potential at its inner atoms. They are the bulk material's, and lack a thin layer's confinement, though a monolayer's are those of the lone sheet. A crystal's have r²SCAN's shift from spin–orbit coupling, which nothing else has, and a glass's lie in the tails of its bands. Against 10 measured activation energies of H₂'s reaction with dangling bonds and of the H's loss, with zero-point terms, HSE06 was 0.35 eV off on average (16% of their size). That missed our marks, but beat predicting no change between like cases. The others' mean misses were: HISS 0.36 eV (17%), r²SCAN 0.39 eV (18%). At the Si and Ge of a channel, its barriers counted from H₂ in the gas were on average 0.33 eV too low (21%), and its energies to free an H atom 0.48 eV too high (18%). Some of the measured barriers count from H₂ dissolved in the oxide, which could move that first error by 0.1 eV (6%) either way. Those are all in Si, SiGe, SiC or SiO₂, and no other material's, passivant's or step's energy was checked. r²SCAN's anharmonic X–H stretches were on average 2.6% from 12 measured ones, some of them on free surfaces. That failed our check, as it did no better between like cases than predicting no change. Against 10 measured levels of dangling bonds at Si and SiC under SiO₂, HSE06 was 0.58 eV off on average (28% of the gap). That failed our check, as it did no better between like cases than predicting no change. On Si its +1/0 levels were on average 0.31 eV too low (28%), and its 0/−1 levels 0.13 eV too high (12%). On SiC those of a C adatom over a second-layer C, which may not be the measured centre, were 2.01 eV too high (62%). On the hollow site, which was tried afterwards, its +1/0 level was 0.43 eV too low (13%), and its 0/−1 level 0.92 eV too high (28%). Against 46 measured levels of main-group defects in bulk crystals, placed in the middle of such stacks' channels, HSE06 gave a value for 43, and was 0.13 eV off on average (7% of the gap). That missed our marks, but beat predicting no change between like cases. Against 24 measured levels of transition metals placed likewise, HSE06 was 0.18 eV off on average (13% of the gap). That passed our check. Against 9 measured levels in insulators, which are less surely assigned, HSE06 gave a value for 7, and was 0.54 eV off on average (8% of the insulator's calculated gap), mostly too low. That missed our marks, but beat predicting no change between like cases. Against 36 measured valence offsets at insulators, HSE06 was 0.73 eV off on average (36% of their size), mostly too low. That missed our marks, but beat predicting no change between like cases. HSE06's isotropic hyperfine couplings were a median of 22% from 9 measured ones. That missed our marks, but beat predicting no change between like cases."], "members": [{"member": "at a depth of 0.5 Å (Si172, which was bonded to three C and one N)", "note": "In HSE06 these two charges are never the lowest together.", "HSE06": 1.73, "HISS": 2.31, "TASK": 1.32, "r²SCAN": 1.35}, {"member": "at a depth of 5.8 Å (Si107, which was bonded to four C)", "note": "In HSE06 these two charges are never the lowest together.", "HSE06": 1.84, "HISS": 2.16, "TASK": 1.4, "r²SCAN": 1.45}], "agreement": {"margin": 0.05, "HISS against HSE06": {"on_each_member's_sign": {"agree": 2, "disagree": 0}, "on_each_pair's_order": {"agree": 0, "disagree": 1}, "mean_difference": 0.45, "mean_absolute_difference_as_percent_of_the_mean_size": 25.2, "mean_absolute_difference_in_changes_between_members_as_percent_of_their_mean_size": 236.4}, "TASK against HSE06": {"on_each_member's_sign": {"agree": 2, "disagree": 0}, "on_each_pair's_order": {"agree": 1, "disagree": 0}, "mean_difference": -0.425, "mean_absolute_difference_as_percent_of_the_mean_size": 23.8, "mean_absolute_difference_in_changes_between_members_as_percent_of_their_mean_size": 27.3}, "r²SCAN against HSE06": {"on_each_member's_sign": {"agree": 2, "disagree": 0}, "on_each_pair's_order": {"agree": 1, "disagree": 0}, "mean_difference": -0.385, "mean_absolute_difference_as_percent_of_the_mean_size": 21.6, "mean_absolute_difference_in_changes_between_members_as_percent_of_their_mean_size": 9.1}}}]}